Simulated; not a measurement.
{"formula": "In3GaO6", "space_group": "Cmc2_1", "property": "vacancy", "of": {"defect": "In vacancy", "charge": 0}, "method": {"name": "r²SCAN supercell, relaxed in a fixed cell", "program": "dft", "known_error": "In 25 pure metals the vacancy's energy was 0.3 eV from the measured one on average and up to 1.1 eV off, and five vacancies other than O's in compounds with a gap were 0.2 to 1.1 eV too low; no alloy or metallic compound was checked, and of magnetic compounds only two oxides, whose O vacancies were 0.3 and 0.9 eV too high."}, "notes": ["Only the neutral defect was calculated, though in a crystal with a gap a charged one may cost less.", "An element's sites are numbered in the order in which the structure lists them.", "The remaining notes are on the crystal's structure and ground state.", "The gap of an oxide of Zn, Cd, In or tetravalent Sn in r²SCAN is often half the real one."], "caution": "The crystal's structure or ground state is in some doubt; see the notes after the results.", "values": {"formation_energy_with_its_atom_put_in_its_element_eV": null, "element_as": null, "change_of_net_moment_muB": null}, "structure": {"cell": {"a": 8.538, "b": 10.866, "c": 5.226}, "sites": [["In", "4a", 0, 0.1008, 0], ["In", "8b", 0.1937, 0.3929, 0.0565], ["Ga", "4a", 0, 0.3061, 0.5945], ["O", "4a", 0, 0.2938, 0.2469], ["O", "4a", 0, 0.4512, 0.7831], ["O", "8b", 0.1588, 0.2278, 0.7785], ["O", "8b", 0.1634, 0.0256, 0.2713]], "relaxed_in": "r²SCAN", "starting_structure": "a calculated one from the Alexandria database"}, "ground_state": {"method": "r²SCAN", "program": "dft", "energy_above_hull_meV_per_atom": 83, "magnetic_order": "none"}, "notes_on_the_results": {"notes": ["Its energy isn't settled. The crystal itself has a lower form, into which the defect lets it relax. With the atom put back, the supercell of 80 atoms relaxes to 14 meV per atom under the crystal, or 1.08 eV in all. There O has moved furthest, by 0.42 Å, and to within 0.1 Å the space group is Pna2_1. In a supercell of 80 atoms that repeats every 10.0 Å, the calculation gave 7.53 eV for the vacancy on In2, against tetragonal In (space group I4/mmm). The vacancy is set against the supercell relaxed without it, which lies 1.08 eV under the undistorted crystal. The cell's net moment changed by 1.00 μB. A lone vacancy's energy in this crystal may be very different, so nothing here counts as a value. A learned potential (PET-OMat) finds the crystal itself ready to distort, as DFT does, so DFT started from the undistorted crystal. There was no general search for other minima, and one may be lower. Eight further starting structures for DFT, on one of the sites, had a new bond between two of the vacancy's anions, or one anion moved into the empty site. One of the first kind gave the lowest form. Its lead over the other forms may include the crystal's own gain. Such a starting structure might lower another site too.", "The remaining notes are on the crystal's structure and ground state.", "Another structure of this formula, one from Alexandria in space group R-3, lies 64 meV per atom below the crystal."]}, "run_times": {"this_property": ["The learned potential PET-OMat, relaxations of a supercell with a vacancy (79 atoms, 2 defect positions): 83 s on 16 vCPUs (Intel Xeon).", "r²SCAN relaxation in a fixed cell, 21 runs (8 k-points): from 40 s (79 atoms, 7 steps) to 4.5 min (79 atoms, spin-polarised, 13 steps) on 16 vCPUs, summing to 44 min.", "r²SCAN single point, 23 runs: from 19 s (80 atoms, 16 k-points) to 1.8 min (79 atoms, 8 k-points, spin-polarised) on 16 vCPUs, summing to 20 min.", "r²SCAN single point, 2 runs (20 atoms): 12 s (32 k-points) and 18 s (64 k-points) on 4 vCPUs (Intel Xeon).", "Together these used 17 vCPU-hours.", "Its runs, timed or not, include those on the perfect crystal, but not any shared ones behind its element's energy."]}}